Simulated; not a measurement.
{"formula": "Ti2In5", "space_group": "P4/mbm", "property": "surface energy and work function", "of": {"face": "(1 1 0)", "termination": "TiIn2, with 2 In at 0.91 Å beneath it as cut"}, "method": {"name": "r²SCAN on a slab", "program": "dft", "known_error": "In our r²SCAN tests on four faces of Fe and Ni, work functions were 0.25 to 1.0 eV too low, and Fe's mean surface energy matched measurement; other magnets' are untested."}, "notes": ["The slab was started in the crystal's magnetic order, and no other was tried at the face.", "The surface stress is rough: in our test on one face of a metal, it went from 0.8 to 1.9 N/m with the mesh and the thickness.", "The moments are sizes, for each element's outermost atoms, however deep those lie. Each is within a sphere whose radius is about 0.4 of its atom's shortest bond, so a change in that bond at the face changes the value by that alone.", "The cut breaks 18.8 Ti–In (2.99 Å) and 9.4 In–In (3.07 Å) bonds per nm², for the two new faces together.", "The slab is bare and stoichiometric. A learned potential (PET-OMat) chose its cut and starting positions, from which r²SCAN relaxed it. A reconstruction may have been missed, and no other thickness was tried.", "The remaining notes are on the crystal's structure and ground state.", "r²SCAN can give a metal moments that are too large, or that the real one lacks, and can choose the wrong order."], "structure": {"cell": {"a": 10.026, "c": 3.004}, "sites": [["Ti", "4g", 0.1798, 0.6798, 0], ["In", "2c", 0, 0.5, 0.5], ["In", "8j", 0.064, 0.207, 0.5]], "relaxed_in": "r²SCAN", "starting_structure": "a measured one from the Crystallography Open Database", "slab": {"atoms": 28, "thickness_A": 14.2, "surface_cell": {"a": 3.0, "b": 14.18, "gamma": 90.0}}}, "values": {"surface_energy_J_per_m2": 1.09, "work_function_eV": 4.22, "tensile_surface_stress_averaged_over_directions_N_per_m": 1.2, "outer_atoms_move_out_from_slab_middle_A": {"In": 0.21, "Ti": -0.16}, "moment_within_spheres_of_topmost_atoms_μB": {"Ti": 1.35}, "their_moment_within_spheres_in_the_crystal_μB": {"Ti": 0.81}}, "ground_state": {"method": "r²SCAN", "program": "dft", "energy_above_hull_meV_per_atom": 0, "magnetic_order": "antiferromagnetic"}, "notes_on_the_results": {"notes": ["Another cut of this face gives 1.08 J/m²."]}, "run_times": {"this_property": ["The learned potential PET-OMat, first guess at the structure, which DFT may not use (14 atoms): 11 s on 4 vCPUs (AMD EPYC).", "The learned potential PET-OMat, screening and relaxations of candidate slabs, 3 runs (at most 96 atoms): from 45 s (1 face) to 2.0 min (9 faces) on 16 vCPUs (Intel Xeon), summing to 3.5 min.", "r²SCAN relaxation in a fixed cell, 6 runs (spin-polarised, cell with vacuum): from 4.2 min (28 atoms, 36 k-points, 3 steps) to 67 min (56 atoms, 24 k-points, 5 steps) on 16 vCPUs (AMD EPYC), summing to 3.0 h.", "r²SCAN single point, 2 runs (56 atoms, 36 k-points, spin-polarised, cell with vacuum): 10 to 12 min each on 32 vCPUs.", "r²SCAN single point, 8 runs (spin-polarised): from 2.0 min (14 atoms, 756 k-points) to 33 min (56 atoms, 54 k-points, cell with vacuum) on 16 vCPUs, summing to 70 min.", "Together these used 80 vCPU-hours.", "These runs were for 6 cuts of its faces together."]}}